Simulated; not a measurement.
{"title": "HCl splitting its H–Cl bond, from starts over TiCl and O, on chlorinated rutile TiO₂(110), with 2.6 terminal Cl and 2.6 bridging Cl per nm²", "sort": "a cation's further halogenation", "process": "chemical etching, by neutral molecules or atoms in a vacuum, with no ions, light or solvent", "equation": "*TiCl + HCl(g) → *TiCl–Cl + H (on 1 O)", "notation": "A star marks an atom that is bound to the rest of the solid, a dot a dangling bond, and (g) one molecule or atom in the gas. A cation is written with every halogen that touches it, shared ones included, and without its other anions, so that isn't its valence.", "surface": "chlorinated rutile TiO₂(110), with 2.6 terminal Cl and 2.6 bridging Cl per nm².", "molecules": ["HCl, hydrogen chloride"], "series": [{"series": "A molecule parts over two of the surface's atoms (the proton's relay: none; the surface: chlorinated rutile TiO₂(110), with 2.6 terminal Cl and 2.6 bridging Cl per nm²; the site: 1; the cation's halogens: Cl; the atoms to which its halves are drawn: Ti and O)", "what_changes": "the etchant", "here": "HCl"}, {"series": "A molecule parts over two of the surface's atoms (the etchant: HCl; the proton's relay: none; the cation's halogens: Cl; the atoms to which its halves are drawn: a cation and O)", "what_changes": "the surface and its site", "here": "chlorinated rutile TiO₂(110), with 2.6 terminal Cl and 2.6 bridging Cl per nm²; site 1, Ti and O"}], "method": {"slab": "The slab was cut from the bulk crystal, with 3 trilayers, of which the lowest is held. Some of the top layer's O were each exchanged for two Cl, at places that were sought with the learned potential PET-MAD and ranked in r²SCAN+rVV10. Its back has split water, which stands in for the crystal below. For this record DFT relaxed all but the 54 held atoms of the slab's 129 (Ti₃₆H₁₂O₇₅Cl₆), in a periodic cell of 10.97 by 10.97 Å at 72° (1.15 nm²) that is 25 Å high.", "dft": "Plane-wave PAW DFT, with a cutoff of 540 eV (around which the plane waves fade out), a 2×2 mesh of k-points shifted from Γ by 0.5 and 0.5 of a step, Gaussian smearing of 0.01 eV and a dipole correction. Each gas is one molecule in a box, at the same cutoff. Structures were converged on r²SCAN+rVV10's own forces, to 0.03 eV/Å unless a doubt says otherwise, by our optimiser, in which a learned potential only chooses the next point. Each energy is then a single point with a search for lower electronic states, magnetic ones included. The values in HSE06-D3(BJ), rev-vdW-DF2, RPBE and ωB97M-V are such single points on r²SCAN+rVV10's structures, and not those methods' own minima or saddles. RPBE has no dispersion term, so can put a state that dispersion binds, as it does a large adsorbed molecule, far too high.", "search": "Paths were searched with the potential PET-MAD (PET-MAD-S 1.6, learned from r²SCAN without spin), with D3(BJ) added. From 7 choices of reacting atoms it relaxed 112 poses with the bonds half made, tried to climb from 16 of them to saddles, and drove the bonds from 10 other starts, and found 22 paths, repeats included. The choices were of these sorts: over two atoms that aren't bonded; over two bonded atoms. 4 of the lowest paths were then tried in DFT. The record gives one that runs downhill from the gas if there is one, and otherwise the lowest, preferring those without side reactions. Each saddle has a negative curvature in DFT, and was followed down on both sides. A lower path, or another reaction altogether, may exist. Any barrier between the gas and the path's start wasn't searched for in DFT. Beside those counts, a second search from 40 new starts, with another learned potential, offered DFT one further path.", "zero_point_terms": "They are harmonic, from the vibrations of 12 atoms at and around the reacting bonds, with all the others held.", "warnings": "The optimiser's points go through the program's interface for dynamics, which can warn of a trajectory's energy whenever the search jumps to an unrelated structure. A real change of electronic state at a given structure shows against its single point, and is then listed as a doubt."}, "known_errors": ["This sort of step hasn't been checked against measurements. Where 17 saddles from the same search were set against experiments, mostly for small molecules on silicon and metals, r²SCAN+rVV10's energy from the gas was off by 0.38 eV on average (70% of their mean size), and too low in 16.", "In a random 44 steps with a whole barrier, a harder search from another seed moved that by a mean 0.04 eV (3%), and lowered no highest saddle by over 0.05 eV, but in two it found only a barrier 0.3 or 0.5 eV (5 or 48%) higher. Of eight with a partial or stray path, it lowered one by 1.05 eV (75% of those barriers' mean). Of 11 with no barrier, it gave a saddle in one. ", "Energies are electronic ones, extrapolated to no smearing, with no zero-point, thermal or entropy terms and no spin–orbit coupling. They hold for this slab and coverage, and the slab's size wasn't varied for this case."], "doubts": ["Some of these results are doubtful; see the notes after them."], "reacting_bonds": {"mechanism_searched": "The molecule's Cl goes to Ti. Its H is drawn towards O, but may end elsewhere.", "site_and_mechanism": "over two atoms that aren't bonded", "bonds_to_form": ["Ti99–Cl130"], "bonds_to_break": ["Cl130–H131"], "pairs_that_the_search_drew_together": ["O121–H131"]}, "outcome": "One saddle was found on the path. The reacting atom loses a halogen on the way, so the path doesn't end in the named product.", "values": [{"quantity": "barrier, for a later part of the step, on a path to another product", "definition": "The energy of the saddle less that of the adsorbed complex. The path itself starts 0.11 eV above the latter, and no barrier between those two was calculated.", "eV": {"r²SCAN+rVV10": 0.11, "HSE06-D3(BJ)": 0.13, "rev-vdW-DF2": 0.08, "RPBE": 0.11, "ωB97M-V": 0.09}, "agreement": "The slab's 4 methods with dispersion span 0.05 eV, or 45% of r²SCAN+rVV10's value.", "zero_point_term_to_add_eV": {"r²SCAN+rVV10": 0.01}}, {"quantity": "saddle's energy from the gas, for a later part of the step, on a path to another product", "definition": "The energy of the saddle less that of the reactants apart. It's negative where the saddle lies below the gas's level.", "eV": {"r²SCAN+rVV10": -0.57, "HSE06-D3(BJ)": -0.56, "rev-vdW-DF2": -0.47, "RPBE": 0.28, "ωB97M-V": -0.48}, "agreement": "The slab's 4 methods with dispersion agree on the sign, and span 0.10 eV, or 18% of r²SCAN+rVV10's value. RPBE, without dispersion, has the opposite sign to r²SCAN+rVV10.", "zero_point_term_to_add_eV": {"r²SCAN+rVV10": 0.04}}, {"quantity": "reverse barrier, for a part of the step, with further reactions", "definition": "The energy of the saddle less that of the path's end. It isn't that of the equation as written, since other bonds have changed too (in the path's end, Ti99–Cl129 parted).", "eV": {"r²SCAN+rVV10": 0.49, "HSE06-D3(BJ)": 0.52, "rev-vdW-DF2": 0.43, "RPBE": 0.37, "ωB97M-V": 0.54}, "agreement": "The slab's 4 methods with dispersion span 0.11 eV, or 22% of r²SCAN+rVV10's value.", "zero_point_term_to_add_eV": {"r²SCAN+rVV10": -0.1}}, {"quantity": "largest rise, on a path to another product", "definition": "Each method's own largest rise from one state to a later one, between the reactants and the products, among the states that it calculated. In r²SCAN+rVV10 it's from the adsorbed complex to the saddle.", "eV": {"r²SCAN+rVV10": 0.11, "HSE06-D3(BJ)": 0.13, "rev-vdW-DF2": 0.08, "RPBE": 0.28, "ωB97M-V": 0.09}, "agreement": "The slab's 4 methods with dispersion span 0.05 eV, or 45% of r²SCAN+rVV10's value.", "zero_point_term_to_add_eV": {"r²SCAN+rVV10": 0.01}}, {"quantity": "adsorption energy", "definition": "The energy of the adsorbed complex less that of the reactants apart. It's negative where the gas binds, before it reacts. Only places near the reacting sites were searched.", "eV": {"r²SCAN+rVV10": -0.68, "HSE06-D3(BJ)": -0.69, "rev-vdW-DF2": -0.56, "RPBE": 0.17, "ωB97M-V": -0.57}, "agreement": "The slab's 4 methods with dispersion agree on the sign, and span 0.13 eV, or 19% of r²SCAN+rVV10's value. RPBE, without dispersion, has the opposite sign to r²SCAN+rVV10.", "zero_point_term_to_add_eV": {"r²SCAN+rVV10": 0.03}}, {"quantity": "reaction energy, with further reactions", "definition": "The energy of the path's end less that of the reactants apart. It's negative where the step releases energy. The product is the minimum in which this path ends, and may not be the lowest. It isn't that of the equation as written, since other bonds have changed too (in the path's end, Ti99–Cl129 parted).", "eV": {"r²SCAN+rVV10": -1.07, "HSE06-D3(BJ)": -1.08, "rev-vdW-DF2": -0.9, "RPBE": -0.09, "ωB97M-V": -1.02}, "agreement": "The slab's 4 methods with dispersion agree on the sign, and span 0.18 eV, or 17% of r²SCAN+rVV10's value. RPBE, without dispersion, has the same sign as r²SCAN+rVV10.", "zero_point_term_to_add_eV": {"r²SCAN+rVV10": 0.14}}], "states": {"about": "All of these are r²SCAN+rVV10's, unless a key names another method. An atom's number is its place in the cell, and a bonded neighbour is any atom within about 1.3 times the sum of the covalent radii, which at a saddle can be a mere contact. Energies count from the surface before the step, with any arriving gas far away. An imaginary wavenumber is from DFT's curvature along a direction that the optimiser's model gave, so its size is a lower limit. Stiff vibrations are the harmonic ones above 1300 cm⁻¹, of the atoms around the reacting bonds alone. A slab's gap and edges are those of the whole thin slab at its k-points, surface states and underside included, so they aren't the material's own. Those points omit Γ, so they can overstate even the slab's gap, and serve only to compare states. Where a molecule has no bound empty level, its LUMO is a state of its box. The dipole is the whole cell's, and is positive where its positive end is on top.", "in_order": [{"state": "the surface before the step", "is": "a minimum", "bonded_neighbours_Å": {"Ti99": "O120 1.95, O116 1.96, O111 1.96, O113 1.98, O87 2.27, Cl129 2.21", "O121": "Ti105 1.78, Ti106 1.82"}, "bader_charges_e": {"Ti99": 2.3, "O121": -0.98}, "gap_eV": {"r²SCAN+rVV10": 2.16, "HSE06-D3(BJ)": 3.14}, "band_edges_from_the_vacuum_eV": {"r²SCAN+rVV10": {"highest_filled": -8.24, "lowest_empty": -6.08}, "HSE06-D3(BJ)": {"highest_filled": -8.82, "lowest_empty": -5.68}}, "dipole_e_Å": -1.05}, {"state": "the arriving gas", "is": "a molecule of HCl", "lengths_Å": {"Cl130–H131": 1.28}, "stiff_vibrations_per_cm": [2974], "bonded_neighbours_Å": {"Cl130": "H131 1.28", "H131": "Cl130 1.28"}, "bader_charges_e": {"Cl130": -0.29, "H131": 0.29}, "homo_lumo_gap_eV": {"r²SCAN+rVV10": 7.77, "HSE06-D3(BJ)": 8.29}}, {"state": "the adsorbed complex", "is": "a minimum off the path, the lowest that was found with the gas whole, which may lie at another site", "energy_eV": -0.68, "lengths_Å": {"Cl130–H131": 1.38, "Cl130–Ti102": 2.61, "H131–Cl129": 1.81}, "stiff_vibrations_per_cm": [1769], "bonded_neighbours_Å": {"Ti102": "O90 1.87, O111 1.92, O114 1.94, O120 1.95, O117 1.97, Cl130 2.61", "Cl129": "Ti99 2.35", "Cl130": "H131 1.38, Ti102 2.61", "H131": "Cl130 1.38"}, "bader_charges_e": {"Ti102": 2.34, "Cl129": -0.55, "Cl130": -0.43, "H131": 0.41, "sum over the atoms from the gas": -0.02}, "gap_eV": {"r²SCAN+rVV10": 2.17, "HSE06-D3(BJ)": 3.14}, "dipole_e_Å": -1.03, "other_bonds_since_the_reactants": "Ti102–Cl130 formed"}, {"state": "the path's start", "is": "a minimum", "energy_eV": -0.57, "lengths_Å": {"Ti99–Cl130": 2.73, "Cl130–H131": 1.34, "O121–H131": 1.69}, "other_bonds_since_the_reactants": "Ti102–Cl129 formed, and O90–Ti102 and Ti99–Cl129 parted"}, {"state": "the saddle", "is": "a saddle", "energy_eV": -0.57, "lengths_Å": {"Ti99–Cl130": 2.68, "Cl130–H131": 1.37, "O121–H131": 1.56}, "angles_deg": {"H131–Cl130–Ti99": 83}, "imaginary_wavenumber_per_cm": 84, "stiff_vibrations_per_cm": [1834], "bonded_neighbours_Å": {"Ti99": "O87 1.85, O120 1.90, O111 1.94, O116 1.95, O113 1.99, Cl130 2.68", "O121": "Ti105 1.82, Ti106 1.88", "Cl130": "H131 1.37, Ti99 2.68", "H131": "Cl130 1.37"}, "bader_charges_e": {"Ti99": 2.33, "O121": -1.06, "Cl130": -0.43, "H131": 0.45, "sum over the atoms from the gas": 0.02}, "gap_eV": {"r²SCAN+rVV10": 2.14, "HSE06-D3(BJ)": 3.12}, "dipole_e_Å": -1.04, "other_bonds_since_the_reactants": "Ti102–Cl129 formed, and O90–Ti102 and Ti99–Cl129 parted"}, {"state": "the path's end", "is": "a minimum", "energy_eV": -1.07, "lengths_Å": {"Ti99–Cl130": 2.27, "Cl130–H131": 2.38, "O121–H131": 0.97}, "stiff_vibrations_per_cm": [3595], "bonded_neighbours_Å": {"Ti99": "O120 1.91, O111 1.95, O116 1.97, O113 2.01, O87 2.11, Cl130 2.27", "O121": "H131 0.97, Ti105 1.95, Ti106 2.00", "Cl130": "Ti99 2.27", "H131": "O121 0.97"}, "bader_charges_e": {"Ti99": 2.31, "O121": -1.21, "Cl130": -0.56, "H131": 0.63, "sum over the atoms from the gas": 0.08}, "gap_eV": {"r²SCAN+rVV10": 2.04, "HSE06-D3(BJ)": 3.01}, "dipole_e_Å": -1.09, "other_bonds_since_the_reactants": "Ti102–Cl129 formed, and O90–Ti102 and Ti99–Cl129 parted"}]}, "structures": {"about": "Positions in Å of the reacting groups and the atoms that hold them, with the vacuum along +z. The minima and saddles are r²SCAN+rVV10's. The slab is periodic in its plane, so two bonded atoms may be printed a cell apart.", "the path's start": "O87 9.53 6.96 12.83; Ti99 9.55 6.98 14.67; Ti105 8.70 10.40 14.88; Ti106 6.45 8.74 14.77; O111 9.99 8.87 14.85; O113 7.56 7.10 14.77; O116 9.08 5.10 14.87; O120 11.44 6.83 14.88; O121 7.63 9.49 16.02; Cl130 9.05 7.21 17.34; H131 8.36 8.30 16.97", "the saddle": "O87 9.53 6.96 12.83; Ti99 9.54 6.99 14.68; Ti105 8.70 10.42 14.87; Ti106 6.45 8.74 14.76; O111 9.99 8.87 14.83; O113 7.55 7.10 14.75; O116 9.08 5.10 14.88; O120 11.43 6.84 14.88; O121 7.64 9.47 16.02; Cl130 9.03 7.28 17.30; H131 8.33 8.37 16.88", "the path's end": "O87 9.52 6.95 12.83; Ti99 9.54 6.98 14.94; Ti105 8.75 10.46 14.77; Ti106 6.42 8.69 14.70; O111 9.99 8.87 14.83; O113 7.55 7.10 14.75; O116 9.07 5.07 14.82; O120 11.45 6.84 14.86; O121 7.63 9.51 16.06; Cl130 9.25 7.00 17.19; H131 8.00 8.98 16.78"}, "notes_on_the_results": {"doubts": ["Binding on this face swings with the number of layers. On the bare slab, split water is bound about 0.1 eV (8%) more strongly than the mean for six and seven layers, and NH₃ within 2% of it. The slab's lowest empty level lies in its lower half, about 0.2 eV inside the upper half's gap. Its Cl are crowded, as close as about 3 Å, so taking one off also releases strain.", "By the path's end, Ti99–Cl129 parted too. The search didn't ask for that, and the energies include it.", "By the path's start Cl129 has already moved by over 1 Å, with Ti102–Cl129 formed, and Ti99–Cl129 parted. No saddle was located for that, and one may lie higher."]}, "run_times": ["search for the step's paths with the learned potential PET-MAD and D3(BJ) (131 atoms): 2,734 s on 16 vCPUs (AMD EPYC).", "starts for a second search with the learned potential PET-MAD and D3(BJ) (131 atoms): 443 s on 8 vCPUs (AMD EPYC).", "searches for saddles and their ends with a learned potential, and not DFT (131 atoms): 164 s on one shared H100.", "single points on a second search's paths with the learned potential PET-MAD and D3(BJ) (131 atoms): 126 s on 4 vCPUs (AMD EPYC).", "r²SCAN+rVV10 relaxation, with the learned potential PET-MAD choosing the steps, 5 runs (129 to 131 atoms): 80 to 230 s each on 16 vCPUs (AMD EPYC, Intel Xeon, Intel Xeon 6975P-C).", "r²SCAN+rVV10 single point, with a search for lower electronic states, 8 runs (129 to 131 atoms): 206 to 671 s each on 16 vCPUs (AMD EPYC, Intel Xeon).", "r²SCAN+rVV10 relaxation of a molecule in the DFT code, with the learned potential PET-MAD choosing the steps (2 atoms): 11 s on 8 vCPUs (AMD EPYC).", "r²SCAN+rVV10 single point of a molecule in the DFT code, with a search for lower electronic states (2 atoms): 15 s on 8 vCPUs (AMD EPYC).", "r²SCAN+rVV10 search for saddles and their ends in the DFT code, with the learned potential PET-MAD choosing the steps (131 atoms): 1,821 s on 16 vCPUs (AMD EPYC).", "search for the lowest product with the learned potential PET-MAD and D3(BJ) (131 atoms): 529 s on 16 vCPUs (AMD EPYC).", "rev-vdW-DF2 single point of a molecule in the DFT code, with a search for lower electronic states (2 atoms): 12 s on 8 vCPUs (AMD EPYC).", "RPBE single point of a molecule in the DFT code, with a search for lower electronic states (2 atoms): 6 s on 8 vCPUs (AMD EPYC).", "HSE06-D3(BJ) single point of a molecule in the DFT code, with a search for lower electronic states (2 atoms): 14 s on 8 vCPUs (AMD EPYC).", "ωB97M-V single point of a molecule in the DFT code, with a search for lower electronic states (2 atoms): 33 s on 8 vCPUs (AMD EPYC).", "rev-vdW-DF2 single point, with a search for lower electronic states (129 atoms): 225 s on 16 vCPUs (Intel Xeon).", "RPBE single point, with a search for lower electronic states (129 atoms): 165 s on 16 vCPUs (Intel Xeon).", "HSE06-D3(BJ) single point, with a search for lower electronic states (129 atoms): 1,944 s on 16 vCPUs (Intel Xeon).", "ωB97M-V single point, with a search for lower electronic states (129 atoms): 7,371 s on 16 vCPUs (Intel Xeon).", "rev-vdW-DF2 single points on 3 structures in the DFT code, with a search for lower electronic states (131 atoms): 509 s on 16 vCPUs (AMD EPYC).", "RPBE single points on 3 structures in the DFT code, with a search for lower electronic states (131 atoms): 652 s on 16 vCPUs (Intel Xeon).", "HSE06-D3(BJ) single points on 3 structures in the DFT code, with a search for lower electronic states (131 atoms): 5,009 s on 16 vCPUs (Intel Xeon 6975P-C).", "ωB97M-V single points on 3 structures in the DFT code, with a search for lower electronic states (131 atoms): 11,414 s on 16 vCPUs (Intel Xeon).", "r²SCAN+rVV10 force constants by finite differences in the DFT code, 4 runs (129 to 131 atoms): 995 to 1,887 s each on 16 vCPUs (AMD EPYC, AMD EPYC 9R45, Intel Xeon).", "r²SCAN+rVV10 force constants by finite differences in the DFT code (2 atoms): 27 s on 8 vCPUs (AMD EPYC)."]}